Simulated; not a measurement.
{"material": "amorphous Sb₁₃Ge₅Te₇₆S₆", "nominal_atomic_percent": {"Ge": 5.0, "S": 6.0, "Sb": 13.0, "Te": 76.0}, "how_its_cells_were_made": "A learned potential (a NEP) cooled 6 melts of about 100 atoms (starting temperature 1200 K) at 0.7 K/ps, under 0.3 GPa, and another, PET-MAD, annealed them. VASP, in r²SCAN+rVV10 without spin, then relaxed each glass's atoms and volume at 0 K. The melts were cooled under a load, which was chosen to bring six trial glasses near their measured densities. So fast a quench leaves more disorder than a real glass has, and the composition may really crystallise or unmix.", "cell": "Number 1 of 6. One cell's values scatter about the glass's.", "atoms_in_the_cell": {"Ge": 5, "S": 6, "Sb": 12, "Te": 74}, "structure": {"method": "A learned potential's quench, last relaxed in r²SCAN+rVV10 by our DFT code.", "cubic_cell_side_angstrom": 15.056, "positions_angstrom": {"Ge": [[1.32, 12.31, 10.13], [8.36, 2.27, 10.42], [14.69, 9.02, 3.41], [8.7, 14.27, 5.91], [3.89, 13.37, 8.0]], "S": [[5.74, 2.02, 1.79], [2.6, 11.52, 8.47], [6.58, 4.99, 5.77], [10.13, 6.23, 5.82], [6.78, 2.61, 8.9], [12.65, 9.36, 4.23]], "Sb": [[11.64, 11.18, 2.84], [4.8, 2.07, 10.28], [7.11, 7.12, 4.71], [5.6, 14.45, 1.8], [14.98, 8.97, 12.24], [8.83, 4.17, 6.36], [4.72, 2.6, 3.94], [3.15, 6.5, 12.41], [0.5, 1.98, 3.41], [2.86, 9.5, 0.32], [11.32, 6.62, 7.99], [0.31, 5.53, 9.82]], "Te": [[14.01, 12.84, 5.41], [1.61, 4.09, 11.89], [1.27, 13.57, 13.75], [11.76, 13.15, 7.02], [4.74, 5.02, 14.9], [11.89, 0.3, 0.5], [8.43, 13.78, 8.52], [5.78, 10.73, 10.47], [13.29, 6.87, 11.25], [11.14, 9.44, 8.01], [9.63, 4.45, 11.1], [5.14, 9.49, 7.83], [2.82, 4.43, 2.77], [8.2, 9.34, 10.72], [0.24, 1.27, 0.17], [5.27, 8.92, 13.5], [2.02, 14.99, 7.09], [1.95, 8.28, 10.41], [10.57, 0.87, 5.2], [2.85, 5.73, 5.22], [6.29, 14.79, 5.1], [1.25, 7.17, 14.42], [5.66, 12.23, 6.42], [1.41, 9.32, 5.34], [4.41, 7.92, 4.49], [6.19, 12.39, 13.04], [7.31, 10.58, 3.58], [9.73, 11.87, 5.39], [2.43, 11.44, 12.35], [9.87, 9.96, 14.26], [9.96, 7.27, 13.53], [2.82, 0.41, 3.88], [9.43, 12.97, 0.83], [12.08, 3.05, 1.55], [14.76, 6.56, 2.59], [7.65, 8.63, 7.13], [13.98, 11.12, 10.12], [8.42, 13.88, 12.32], [11.92, 2.87, 7.7], [10.15, 11.04, 11.68], [11.07, 0.99, 13.01], [4.94, 14.29, 10.21], [2.11, 11.86, 4.59], [8.91, 3.86, 15.01], [13.62, 12.87, 12.88], [10.16, 0.65, 9.44], [3.88, 5.59, 8.41], [12.42, 6.5, 14.48], [13.36, 0.24, 11.53], [7.26, 1.39, 12.64], [13.87, 9.78, 7.5], [6.96, 11.63, 0.85], [8.79, 5.76, 1.92], [3.44, 2.8, 7.86], [0.52, 3.02, 6.15], [2.93, 2.06, 0.07], [9.23, 2.91, 3.83], [7.0, 4.87, 13.22], [13.18, 4.21, 5.48], [8.38, 6.14, 9.22], [5.64, 6.21, 10.42], [11.79, 6.2, 2.22], [1.05, 14.9, 9.82], [0.26, 10.85, 1.61], [8.17, 0.37, 1.31], [4.24, 14.75, 14.18], [5.16, 7.67, 0.91], [13.89, 6.81, 6.7], [13.99, 14.58, 3.28], [13.87, 3.67, 14.5], [13.88, 3.03, 9.67], [12.87, 10.25, 0.29], [9.57, 9.19, 2.63], [4.05, 11.31, 2.69]]}}, "density": {"method": "The volume that VASP's r²SCAN+rVV10 gave after the learned potential's quench.", "known_error": "It was about 4% under the measured density in 32 chalcogenide glasses and films.", "g_per_cm3": 5.58}, "thermal_conductivity": {"method": "Calculated by the harmonic theory of Allen and Feldman, in r²SCAN+rVV10 without spin, by our plane-wave PAW DFT code. That relaxed the cell's atoms again at its volume, to 0.003 eV/Å, and found its force constants by perturbation theory, at 300 eV and Γ. They were interpolated to 4×4×4 wavevectors. The long-ranged forces of the Born charges are left out in this cell, where the filled and empty levels at that k-point, which may be a defect's, lie within 0.5 eV, and the levels there are smeared by 0.05 eV. A mode's diffusivity sums its couplings to the others by the heat flux, and we gave that sum's delta function a Gaussian's standard deviation of 0.27 meV, which is four spacings of the lower half of the modes. The modes have Bose–Einstein statistics, and the structure is frozen at every temperature. Anharmonicity, the long free paths of sound waves, any electrons' heat and a film's interfaces are left out.", "known_error": "It usually reads low, and it failed its check on changes. For about 35 chalcogenide glasses and films at room temperature, it gave a median of about 0.75 of the measured value, and 0.6 to 1.15 for eight in ten. Most bulk selenides read about 0.7, as did Ge₂Sb₂Te₅, the best-measured film, while one laboratory's films and two Te-rich glasses mostly read high. It followed the changes among bulk Ge–Ga–Se glasses, but among like tellurides it did worse than assuming none. Other temperatures are unchecked, and many such glasses soften or crystallise below 600 K.", "cautions": ["Some of these results are doubtful; see the notes after them."], "at_300_k_w_per_m_k": 0.148, "along_x_y_and_z_at_300_k_w_per_m_k": [0.156, 0.152, 0.135], "by_temperature_w_per_m_k": {"100 K": 0.14, "150 K": 0.145, "200 K": 0.146, "250 K": 0.147, "300 K": 0.148, "400 K": 0.148, "500 K": 0.148, "600 K": 0.148}, "notes_on_the_results": {"cautions": ["In this cell, some interpolated modes away from Γ are imaginary, and are left out."]}}, "run_times": ["r²SCAN+rVV10 relaxation, perturbation theory and Allen–Feldman sums in our DFT code (97 atoms): 2,982 s on 16 vCPUs (AMD EPYC)."]}